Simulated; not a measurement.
{"material": "amorphous SiO₂/largely crystalline HfO₂ with an oxide layer of 50% Be and 50% Ho, at 10.9×10¹⁴ cations/cm²", "family": "thinner and thicker dipole layers between amorphous silica and largely crystalline hafnia", "design": {"dopant": "Ho", "codopant": "Be", "share": 50, "cations": 12}, "added_cations_1e14_per_cm2": {"Be": 5.44, "Ho": 5.44}, "method": "Learned potentials made this structure. NEP89 quenched the two films, and PET-MAD relaxed them, and then, with every mass set to 25 u, melted the middle of the stack at 5000 K, held it at 3200 K for 4.5 ps, cooled it to 1400 K in 9 ps and then to 100 K, and relaxed it. r²SCAN in our DFT code at 500 eV (PAW, Γ point, dipole correction) then relaxed it for up to 12 steps, towards 0.12 eV/Å. Atoms tagged 0 stayed where the potentials put them, and those tagged 2 moved as one body. The undoped stacks' and crystalline oxides' values were calculated beforehand in our DFT code, with the same PAW files. A threshold shift is the vacuum step of a blank, which is the same stack with a layer of HfO₂, less this stack's. The learned potential is poor for open 4f shells, so it melted Y in place of Ho, and only the DFT relaxation tells the two apart. There Ho is trivalent, with its 4f electrons held in the core, so their levels are left out of the gap. The blank's layer has as many cations as this one. What HSE06 adds to the blank is taken from a blank with eight. No cell was tested for whether bonds still join the silica to the hafnia.", "check_against_measurements": "At this dose the method failed its check. With La, Al and Y, mean shifts from the blank were 0.37 V off, where predicting no shift gives 0.29, though the three came out in the measured order. From the stack with no layer, which wasn't the check's zero, they were 0.20 V off. The measured values were interpolated or scaled from other doses, and the other elements and quantities are unchecked at this one. No measured shift was compared for Be. No measured shift was compared for Ho.", "limits": "There is no silicon channel, gate metal or fixed charge, and the layer was put at the interface by hand. The potentials have no explicit long-range electrostatics. PET-MAD's energies favour large dipoles more than r²SCAN's do, so it probably exaggerates differences between layers. The slab's free faces can set its gap. The melt's height is fixed by an assumed volume for each oxide, which the added thickness mostly repeats.", "note": "This is one small glass. Its step scatters from glass to glass by 0.6 to 1.2 V, depending on the layer, so only the mean of many is a prediction. A state's shares are as our DFT code divides it among the atoms, and another division would give other shares.", "caution": "Some of these results are doubtful; see the notes after them.", "zero_of_the_shifts": "The blank only adds HfO₂ to HfO₂, which should shift nothing, yet its vacuum step lies 0.41 ± 0.05 V from that of the stack with no layer, for an unknown cause. So the zero of these shifts is unsure by about that much, and those from the blank were mostly more negative than the measured ones. This layer's mean shift is negative from the blank and positive from the stack with no layer, so the calculation doesn't show which way it moves a threshold.", "threshold_shift_of_all_cells_V": {"mean": -0.375, "standard_error": 0.075, "cells": 128, "mean_from_the_stack_with_no_layer": 0.035}, "r2SCAN": {"vacuum_step_hafnia_less_silica_eV": -2.028, "slab_gap_eV": 3.682, "highest_filled_state_shares": {"O": 0.95, "Si": 0.04, "Hf": 0.0, "Ho": 0.01, "Be": 0.01}, "lowest_empty_state_shares": {"O": 0.39, "Si": 0.0, "Hf": 0.61, "Ho": 0.0, "Be": 0.0}, "threshold_shift_V": 0.089, "largest_force_left_eV_per_angstrom": 0.104, "dopants": {"Be": {"effective_coordination_number": 3.43, "oxygen_bond_angstrom": 1.582, "share_of_its_oxygens_on_Si": 0.4, "share_of_its_oxygens_on_Hf": 0.6}, "Ho": {"effective_coordination_number": 5.26, "oxygen_bond_angstrom": 2.253, "share_of_its_oxygens_on_Si": 0.52, "share_of_its_oxygens_on_Hf": 0.52}}, "Si_O_Si_bridges": 39, "oxygens_on_one_Si": 18, "O_O_bonds": 0}, "structure_from_the_learned_potentials": {"cell_angstrom": [10.5, 10.5, 29.0], "elements": "O O Si O O O O Si O O O Si O O O Si O Si Si O O O O O O O Si O Si Si O O O Si O O Si O Si O Si O O O O Si O O Si O Si O O O O Si O O Si O O Si Si O O Si Si O Si Si O O O Hf O Hf O Hf Hf Hf Hf Hf O O O O O Hf O O O O O O O Hf O Hf O Hf O Hf O O Hf O Hf O Hf O O O Hf O O O O Hf O O O O O Hf O Hf Hf O O O Hf O Hf O O O O Hf O Hf O O O O O O O Ho Ho O Ho O O Be O O O O Ho Be Be Be O O Be O Ho O O Be Ho", "tags": "011101100111100111110100110110010101000001100110000011000111101100001101111222121222221211121211222122211122121111222122121211211211111122222121111111111111111111111111111", "positions_angstrom": [[8.967, 6.445, 8.07], [0.899, 8.272, 11.349], [2.227, 3.145, 11.478], [5.264, 6.576, 9.678], [9.405, 0.626, 7.956], [7.023, 5.071, 11.162], [9.428, 4.977, 10.231], [9.169, 3.607, 6.201], [5.308, 5.463, 5.242], [6.323, 1.296, 17.866], [5.943, 7.267, 12.118], [6.461, 6.582, 10.793], [3.32, 7.703, 11.544], [7.286, 8.563, 7.834], [1.901, 3.538, 7.483], [1.848, 0.767, 13.155], [8.087, 0.264, 10.273], [2.021, 4.333, 8.856], [9.514, 10.48, 9.424], [2.742, 9.519, 9.599], [4.008, 9.13, 7.323], [3.584, 4.755, 9.048], [6.119, 5.39, 7.675], [0.86, 5.498, 8.743], [4.931, 0.021, 11.337], [7.044, 0.792, 12.577], [3.455, 10.267, 8.318], [8.419, 2.744, 11.25], [2.385, 8.916, 11.083], [6.698, 5.622, 6.123], [3.082, 10.198, 5.161], [0.079, 0.284, 10.544], [2.336, 0.606, 7.494], [7.722, 1.042, 14.07], [7.866, 4.524, 5.776], [1.333, 2.146, 12.458], [9.377, 0.523, 6.329], [7.292, 7.122, 5.767], [1.704, 3.716, 5.88], [3.676, 7.601, 5.027], [1.979, 0.696, 5.9], [2.577, 10.175, 12.186], [4.376, 8.328, 13.854], [3.804, 6.419, 7.207], [4.608, 0.813, 8.841], [6.093, 1.931, 16.362], [6.108, 2.14, 10.421], [8.884, 2.026, 5.877], [8.414, 7.812, 8.744], [9.402, 3.874, 7.786], [4.685, 5.792, 8.398], [0.396, 0.261, 5.752], [1.539, 3.323, 10.013], [2.188, 4.581, 12.178], [2.661, 4.949, 5.317], [9.754, 5.168, 8.691], [0.123, 4.007, 5.519], [9.365, 4.77, 12.65], [7.408, 1.497, 11.095], [5.267, 6.971, 15.949], [7.725, 7.42, 10.169], [7.172, 8.71, 6.2], [8.463, 4.364, 11.382], [3.609, 2.31, 11.116], [8.358, 9.813, 5.831], [4.127, 9.036, 5.706], [3.829, 6.07, 5.624], [2.122, 2.226, 5.324], [4.047, 7.862, 15.412], [4.71, 1.303, 10.416], [5.762, 9.239, 5.534], [9.566, 8.858, 9.128], [2.391, 1.081, 16.731], [7.529, 3.106, 18.603], [0.886, 7.238, 19.537], [3.891, 9.489, 22.438], [0.39, 5.608, 23.918], [2.138, 1.652, 23.541], [7.405, 8.509, 18.254], [7.387, 4.245, 22.448], [5.508, 5.551, 19.857], [2.14, 6.905, 23.546], [9.129, 5.655, 21.966], [7.391, 8.053, 23.973], [9.127, 0.404, 21.955], [0.389, 8.05, 23.969], [3.876, 9.597, 20.348], [0.389, 4.242, 22.443], [7.432, 9.684, 20.247], [2.432, 5.053, 18.066], [1.548, 2.052, 19.033], [5.642, 8.374, 22.157], [5.637, 4.198, 18.358], [2.138, 5.654, 21.963], [8.65, 5.438, 15.562], [1.703, 5.368, 16.159], [7.387, 2.8, 23.971], [7.389, 9.491, 22.438], [9.136, 3.128, 22.154], [9.282, 5.759, 19.868], [9.138, 8.375, 22.154], [0.388, 9.49, 22.44], [7.384, 0.358, 23.912], [0.419, 4.688, 20.296], [9.557, 7.328, 15.231], [8.602, 4.895, 18.158], [9.135, 1.654, 23.54], [5.637, 3.128, 22.157], [0.138, 8.501, 18.089], [5.64, 5.657, 21.964], [0.32, 10.05, 20.246], [10.475, 9.012, 16.012], [0.623, 2.216, 17.186], [4.013, 1.484, 19.548], [3.89, 0.355, 23.911], [2.141, 3.125, 22.152], [0.389, 2.798, 23.964], [9.01, 0.53, 19.821], [5.636, 0.405, 21.953], [3.89, 8.049, 23.968], [7.454, 4.596, 20.318], [2.139, 8.375, 22.154], [9.342, 2.11, 18.527], [5.641, 6.904, 23.551], [7.129, 3.184, 16.516], [2.212, 0.358, 19.789], [5.637, 1.651, 23.541], [3.996, 6.994, 19.668], [3.823, 4.423, 20.316], [0.381, 0.357, 23.911], [5.674, 0.425, 19.756], [9.055, 9.871, 18.172], [2.197, 5.858, 19.866], [0.549, 5.729, 14.513], [1.941, 9.553, 18.192], [10.498, 4.047, 16.66], [7.386, 5.608, 23.928], [9.138, 6.905, 23.55], [3.886, 2.797, 23.97], [3.889, 4.241, 22.445], [2.136, 0.402, 21.958], [3.076, 1.21, 14.159], [3.889, 5.607, 23.92], [6.539, 6.734, 18.645], [8.71, 10.292, 14.256], [0.074, 6.575, 17.025], [8.976, 7.581, 19.177], [9.805, 3.685, 14.502], [9.748, 9.513, 12.213], [7.932, 7.787, 16.473], [3.578, 3.124, 18.19], [4.571, 2.401, 16.196], [7.283, 1.759, 20.118], [9.517, 5.213, 16.927], [0.612, 10.44, 13.747], [10.225, 1.408, 15.698], [5.493, 9.228, 18.567], [2.767, 6.869, 15.514], [0.697, 6.197, 12.345], [10.158, 10.434, 15.088], [2.693, 10.078, 16.872], [4.378, 8.463, 19.378], [8.142, 2.549, 14.067], [2.248, 3.38, 15.974], [4.524, 7.608, 12.45], [6.396, 0.884, 15.095], [6.722, 5.676, 16.629], [3.721, 9.297, 16.088], [9.613, 7.644, 13.297], [3.079, 2.001, 15.605], [4.755, 10.424, 13.417]]}, "structure_after_r2SCAN": {"cell_angstrom": [10.5, 10.5, 29.0], "elements": "O O Si O O O O Si O O O Si O O O Si O Si Si O O O O O O O Si O Si Si O O O Si O O Si O Si O Si O O O O Si O O Si O Si O O O O Si O O Si O O Si Si O O Si Si O Si Si O O O Hf O Hf O Hf Hf Hf Hf Hf O O O O O Hf O O O O O O O Hf O Hf O Hf O Hf O O Hf O Hf O Hf O O O Hf O O O O Hf O O O O O Hf O Hf Hf O O O Hf O Hf O O O O Hf O Hf O O O O O O O Ho Ho O Ho O O Be O O O O Ho Be Be Be O O Be O Ho O O Be Ho", "tags": "011101100111100111110100110110010101000001100110000011000111101100001101111222121222221211121211222122211122121111222122121211211211111122222121111111111111111111111111111", "positions_angstrom": [[8.967, 6.445, 8.07], [1.045, 8.327, 11.416], [2.324, 3.199, 11.431], [5.277, 6.541, 9.698], [9.405, 0.626, 7.956], [7.069, 5.018, 11.142], [9.479, 4.985, 10.24], [9.169, 3.607, 6.201], [5.308, 5.463, 5.242], [6.581, 1.466, 17.829], [6.036, 7.163, 12.16], [6.496, 6.529, 10.789], [3.484, 7.786, 11.584], [7.286, 8.563, 7.834], [1.901, 3.538, 7.483], [2.024, 0.861, 13.162], [8.181, 0.25, 10.323], [2.021, 4.336, 8.847], [9.567, 10.463, 9.41], [2.793, 9.53, 9.618], [4.008, 9.13, 7.323], [3.578, 4.764, 9.047], [6.119, 5.39, 7.675], [0.86, 5.498, 8.743], [5.058, 0.077, 11.323], [7.118, 0.858, 12.592], [3.455, 10.267, 8.318], [8.509, 2.744, 11.254], [2.525, 8.968, 11.126], [6.698, 5.622, 6.123], [3.082, 10.198, 5.161], [0.177, 0.28, 10.485], [2.336, 0.606, 7.494], [7.877, 1.116, 14.042], [7.866, 4.524, 5.776], [1.474, 2.212, 12.455], [9.377, 0.523, 6.329], [7.292, 7.122, 5.767], [1.704, 3.716, 5.88], [3.676, 7.601, 5.027], [1.979, 0.696, 5.9], [2.741, 10.254, 12.202], [4.616, 8.456, 13.854], [3.804, 6.419, 7.207], [4.608, 0.813, 8.841], [6.331, 2.093, 16.325], [6.214, 2.143, 10.348], [8.884, 2.026, 5.877], [8.414, 7.812, 8.744], [9.402, 3.874, 7.786], [4.685, 5.792, 8.398], [0.396, 0.261, 5.752], [1.576, 3.299, 9.994], [2.252, 4.662, 12.077], [2.661, 4.949, 5.317], [9.754, 5.168, 8.691], [0.123, 4.007, 5.519], [9.425, 4.829, 12.648], [7.486, 1.507, 11.082], [5.465, 7.111, 15.991], [7.735, 7.392, 10.158], [7.172, 8.71, 6.2], [8.525, 4.362, 11.39], [3.718, 2.376, 11.081], [8.358, 9.813, 5.831], [4.127, 9.036, 5.706], [3.829, 6.07, 5.624], [2.122, 2.226, 5.324], [4.267, 7.997, 15.406], [4.794, 1.338, 10.383], [5.762, 9.239, 5.534], [9.586, 8.842, 9.128], [2.661, 1.238, 16.714], [7.804, 3.269, 18.548], [1.154, 7.389, 19.445], [4.161, 9.704, 22.386], [0.659, 5.823, 23.866], [2.408, 1.868, 23.49], [7.659, 8.676, 18.198], [7.656, 4.46, 22.396], [5.778, 5.719, 19.804], [2.409, 7.12, 23.494], [9.399, 5.871, 21.915], [7.661, 8.268, 23.921], [9.396, 0.62, 21.903], [0.658, 8.266, 23.917], [4.132, 9.784, 20.297], [0.658, 4.457, 22.392], [7.699, 9.867, 20.199], [2.692, 5.225, 17.992], [1.818, 2.24, 18.975], [5.911, 8.59, 22.106], [5.9, 4.38, 18.301], [2.408, 5.87, 21.911], [8.864, 5.567, 15.543], [1.921, 5.497, 16.083], [7.656, 3.015, 23.919], [7.658, 9.706, 22.387], [9.405, 3.344, 22.103], [9.558, 5.932, 19.807], [9.408, 8.59, 22.102], [0.657, 9.705, 22.388], [7.653, 0.573, 23.861], [0.69, 4.866, 20.252], [9.757, 7.442, 15.163], [8.862, 5.058, 18.116], [9.404, 1.87, 23.489], [5.907, 3.344, 22.105], [0.378, 8.641, 18.003], [5.91, 5.872, 21.913], [0.588, 10.255, 20.222], [10.678, 9.126, 15.947], [0.877, 2.369, 17.124], [4.278, 1.678, 19.502], [4.16, 0.57, 23.86], [2.41, 3.341, 22.1], [0.659, 3.014, 23.912], [9.28, 0.693, 19.761], [5.906, 0.621, 21.901], [4.159, 8.265, 23.917], [7.723, 4.772, 20.274], [2.409, 8.591, 22.102], [9.61, 2.268, 18.471], [5.91, 7.119, 23.499], [7.385, 3.337, 16.459], [2.473, 0.548, 19.727], [5.906, 1.866, 23.49], [4.268, 7.177, 19.626], [4.083, 4.601, 20.258], [0.65, 0.573, 23.859], [5.936, 0.618, 19.7], [9.317, 10.034, 18.113], [2.474, 6.03, 19.796], [0.734, 5.854, 14.432], [2.152, 9.724, 18.144], [10.727, 4.187, 16.6], [7.655, 5.824, 23.877], [9.407, 7.121, 23.498], [4.155, 3.013, 23.919], [4.159, 4.457, 22.393], [2.406, 0.618, 21.907], [3.262, 1.322, 14.146], [4.158, 5.823, 23.868], [6.822, 6.903, 18.623], [8.886, 10.388, 14.23], [0.306, 6.698, 16.965], [9.245, 7.753, 19.123], [9.894, 3.83, 14.514], [9.942, 9.617, 12.218], [8.15, 7.91, 16.434], [3.839, 3.309, 18.136], [4.813, 2.577, 16.168], [7.556, 1.936, 20.067], [9.768, 5.367, 16.887], [0.793, 10.52, 13.743], [10.451, 1.526, 15.675], [5.759, 9.398, 18.535], [2.977, 7.012, 15.468], [0.73, 6.228, 12.264], [10.344, 10.551, 15.061], [2.927, 10.234, 16.843], [4.638, 8.648, 19.337], [8.332, 2.605, 14.009], [2.494, 3.52, 15.937], [4.677, 7.666, 12.484], [6.584, 0.994, 15.101], [6.964, 5.841, 16.62], [3.942, 9.435, 16.072], [9.706, 7.725, 13.238], [3.327, 2.146, 15.577], [4.916, 10.535, 13.391]]}, "notes_on_the_results": {"known_limit": "Where our DFT code holds a lanthanide's 4f shell in the core, it uses pslibrary's PAW files with an added f projector. That projector was set by agreement with VASP, so a repeat in VASP isn't wholly independent. "}, "run_times": ["melt and quench of 2 cells with the learned potential PET-MAD, 64 runs (171 atoms): 2,297 to 5,352 s each on 4 vCPUs (AMD EPYC, Intel Xeon).", "r²SCAN relaxation in our DFT code, 128 runs (171 atoms): 134 to 730 s each on 16 vCPUs (AMD EPYC, Intel Xeon).", "HSE06 single point in our DFT code, 4 runs (171 atoms): 404 to 484 s each on 16 vCPUs (AMD EPYC)."]}